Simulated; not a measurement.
{"formula": "GaGeSb", "space_group": "R-3m", "property": "electric field gradients and quadrupole couplings", "method": {"name": "r²SCAN+rVV10", "program": "dft", "known_error": "In our tests on 74 crystals, 83 quadrupole couplings of various elements lay typically 10% from the measured ones, and within 25% four times in five, though small ones can be far off."}, "notes": ["The gradients are for atoms at rest. Vzz is the tensor's principal value of largest size. A coupling is the size of eQVzz/h, for the isotope's tabulated quadrupole moment Q (Stone, IAEA, INDC(NDS)-0833, 2021).", "Spin–orbit coupling is left out, which can move the gradients at and beside Sb. In our tests it moved some heavy elements' by next to nothing, and Bi's in Bi₂Se₃ by over half."], "caution": "Some of these results are doubtful; see the notes after them.", "structure": {"cell": {"a": 4.202, "c": 31.286}, "sites": [["Ga", "6c", 0, 0, 0.039], ["Ge", "6c", 0, 0, 0.1785], ["Sb", "6c", 0, 0, 0.2632]], "relaxed_in": "r²SCAN+rVV10", "starting_structure": "a calculated one from the Alexandria database"}, "values": {"sites": {"Ga": {"Vzz_1e21_V_per_m2": -5.0, "asymmetry": 0.0, "isotope": "69Ga", "quadrupole_coupling_size_MHz": 20.7, "highest_NQR_line_MHz": 10.3}, "Ge": {"Vzz_1e21_V_per_m2": 0.39, "asymmetry": 0.0, "isotope": "73Ge", "quadrupole_coupling_size_MHz": 1.86, "highest_NQR_line_MHz": 0.31}, "Sb": {"Vzz_1e21_V_per_m2": 20.7, "asymmetry": 0.0, "Vzz_axis": "along c (towards a neighbouring Ge)", "isotope": "121Sb", "quadrupole_coupling_size_MHz": 272, "highest_NQR_line_MHz": 81.5}}}, "ground_state": {"method": "r²SCAN+rVV10", "program": "dft", "energy_above_hull_meV_per_atom": 94, "magnetic_order": "none"}, "notes_on_the_results": {"notes": ["By Löwdin's projections, Sb's p orbital along the axis of Vzz holds 0.98 electrons, and the two across it 1.16 each on average. These counts move charge from anions to cations, so they compare only between sites with like neighbours, and to about 0.03 electron. In our tests an imbalance of under 0.2 electron followed the gradient poorly.", "At Ga and Ge, a coarser mesh of k-points may change the gradient by up to a quarter, or by 0.04 × 10²¹ V/m² where it is small."]}, "run_times": {"this_property": ["r²SCAN+rVV10 single point with electric field gradients, 2 runs (6 atoms): 9 s (1,250 k-points) and 13 s (2,646 k-points) on 16 vCPUs (AMD EPYC).", "r²SCAN+rVV10 single point (6 atoms, 722 k-points): 28 s on 4 vCPUs (AMD EPYC).", "Together these used 7.7 vCPU-minutes."]}}